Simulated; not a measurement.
{"formula": "Ba6P3Br2Cl", "space_group": "P-3m1", "property": "spin–orbit splittings at the band edges", "method": {"name": "r²SCAN with spin–orbit coupling", "program": "dft", "known_error": "In our tests on 11 semiconductors with no atom heavier than tellurium, r²SCAN's split-off energies were typically 5% under the measured ones (in Carrier and Wei, arXiv:cond-mat/0403409), while its gaps are usually too narrow, and its spin splittings have had only one test against measurement (Sakano et al., arXiv:1205.3005)."}, "notes": ["The bands, and so the gap, were made self-consistent with spin–orbit coupling, with no atom moved.", "The crystal has an inversion, which with time reversal keeps every level twofold, so no band's spins are split.", "The remaining notes are on the crystal's structure and ground state.", "The gap in r²SCAN+rVV10 is typically 20 to 30% too narrow, by our tests."], "values": {"r²SCAN_gap_without_the_coupling_eV": 1.42, "r²SCAN_gap_with_the_coupling_eV": 1.4, "valence_top_at": "M", "conduction_bottom_at": "M", "valence_spin_splitting_meV": 0, "valence_spin_splitting_coefficient_α_eV_Å": 0, "conduction_spin_splitting_meV": 0, "conduction_spin_splitting_coefficient_α_eV_Å": 0}, "structure": {"cell": {"a": 4.666, "c": 23.004}, "sites": [["Ba", "2c", 0, 0, 0.2661], ["Ba", "2d", "1/3", "2/3", 0.073], ["Ba", "2d", "1/3", "2/3", 0.5881], ["P", "1a", 0, 0, 0], ["P", "2d", "1/3", "2/3", 0.339], ["Br", "2d", "1/3", "2/3", 0.8305], ["Cl", "1b", 0, 0, 0.5]], "relaxed_in": "r²SCAN+rVV10", "starting_structure": "a guess, made by putting other elements into another crystal's structure, and relaxing or resizing it with learned potentials"}, "ground_state": {"method": "r²SCAN+rVV10", "program": "dft", "energy_above_hull_meV_per_atom": 0, "magnetic_order": "none"}, "notes_on_the_results": {"notes": ["Without the coupling, neither edge is a threefold level that lies clear of the other bands, so no split-off energy is given."]}, "run_times": {"this_property": ["r²SCAN single point, 2 runs (12 atoms): 7 s (25 k-points) and 16 s (144 k-points) on 4 vCPUs (Intel Xeon).", "r²SCAN single point with band energies, 2 runs (12 atoms, 25 k-points): 18 s (bands at 30 k-points) and 23 s (bands at 38 k-points) on 4 vCPUs (Intel Xeon).", "r²SCAN+SOC single point with band energies (12 atoms, 25 k-points, with a search for the band edges over many further k-points): 7 s on 16 vCPUs (AMD EPYC).", "Together these used 6.1 vCPU-minutes."]}}